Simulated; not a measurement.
{"material": "amorphous Si₀.₇Ga₀.₃O₁.₈₅ on GaN", "family": "amorphous insulators on GaN and silicon carbide", "design": {"channel": "GaN", "host": "Si", "guest": "Ga", "share": 0.3, "nitrogen": 0}, "what": "one periodic stack of amorphous Si₀.₇Ga₀.₃O₁.₈₅ and GaN(0001), with two interfaces", "formula": "Ga132H18N120O83Si28", "method": "Quenched from the melt with the learned potential PET-MAD, and partly relaxed in r²SCAN with the channel's inner planes held. The barriers use this stack's line-up, HSE06 edges for the channel, and dielectric-dependent PBE0 edges for the vibrating glass. The channel is two mirrored halves, whose backs are capped with hydrogen and face each other across a gap.", "check_against_measurements": {"summary": "Barriers for holes were compared with 18 photoemission values from three groups, mostly of simple oxides on GaN. A change of insulator within one group's values was 0.63 eV off, against 1.03 eV for predicting no change, but among the metal oxides alone it was hardly better than predicting no change. Barriers for electrons failed the same check (1.6 eV off, no better than no change), and oxynitrides, the interface's own dipole and the other properties are unchecked.", "properties": {"barrier for holes": {"bar": "missed, with an error in a change of 0.63 eV, where 0.5 was allowed and predicting no change gives 1.03", "least_change_taken_as_resolved": "0.65 eV"}}, "failed": {"barrier for electrons": "an error in a change of 1.63 eV, against a bar of 0.50 and 1.60 for predicting no change"}}, "known_limit": "Against 12 measured cases on GaN and SiC, ten of this method's conduction edges were within about 0.8 eV, as often high as low. MgO's was about 3 eV too low, and that of an oxide of Al and Ti 1.5 eV too high. So a change in the barrier for electrons between insulators was no better than predicting none.", "caveats": ["By our own rule, a cell is partly crystallised if its cations' strongest Bragg peak is over half a perfect crystal's. Glassy ones have 0.15 to 0.4 of it, and some lie between.", "The hybrid's gaps of these glasses can miss those of real films by about 2 eV either way. Silica's is 9.9 eV against a measured 8.9 (Afanas'ev and Stesmans, 2000), and MgO's barriers on GaN are 2.3 eV for holes and 0.1 for electrons, against a measured 1.2 and 2.8 (Supardan and colleagues, 2019)."], "against_photoemission": "This very pair wasn't compared. In the check's SiO₂ on GaN, the barrier for holes is within 0.1 eV of the median of 2 series of measurements (whose values span 1.2 eV). This design may miss by another amount.", "quench_ps": 13.8, "partly_crystallised": false, "strongest_bragg_peak_of_the_cations": 0.203, "barriers_ev": {"electrons": 2.198, "holes": 2.711}, "r2scan_gap_at_one_k_point_ev": 2.061, "largest_force_left_ev_angstrom": 0.241, "structure_from_learned_potential": {"lattice_angstrom": [[9.567, 5.524, 0.0], [-9.567, 5.524, 0.0], [0.0, 0.0, 45.769]], "sites_fractional": [["Ga", 0.989, 0.4925, 0.6091], ["Ga", 0.1675, 0.8337, 0.6136], ["Ga", 0.0014, 0.0013, 0.616], ["Ga", 0.1721, 0.3375, 0.6136], ["Ga", 0.3245, 0.664, 0.6146], ["Ga", 0.3439, 0.1763, 0.6085], ["Ga", 0.5011, 0.496, 0.6115], ["Ga", 0.6671, 0.8396, 0.6154], ["Ga", 0.5068, 0.0139, 0.6155], ["Ga", 0.6849, 0.333, 0.6097], ["Ga", 0.828, 0.6555, 0.616], ["Ga", 0.8431, 0.1707, 0.6142], ["N", 0.1601, 0.664, 0.5987], ["N", 0.3359, 0.0038, 0.5996], ["N", 0.172, 0.1701, 0.5999], ["N", 0.3352, 0.504, 0.5994], ["N", 0.4953, 0.8364, 0.602], ["N", 0.5149, 0.3344, 0.5974], ["N", 0.6666, 0.6691, 0.6018], ["N", 0.8364, 0.9993, 0.5996], ["N", 0.6762, 0.1628, 0.5974], ["N", 0.834, 0.5089, 0.5944], ["N", 0.9967, 0.8314, 0.6024], ["N", 0.0088, 0.3349, 0.5982], ["Ga", 0.1659, 0.6663, 0.5563], ["Ga", 0.3342, 0.9996, 0.5564], ["Ga", 0.1659, 0.1667, 0.5564], ["Ga", 0.3326, 0.5008, 0.5565], ["Ga", 0.4996, 0.8341, 0.5579], ["Ga", 0.5028, 0.3341, 0.5551], ["Ga", 0.668, 0.6679, 0.5576], ["Ga", 0.8336, 0.9999, 0.5572], ["Ga", 0.6678, 0.1653, 0.5558], ["Ga", 0.8333, 0.5018, 0.554], ["Ga", 0.9987, 0.8324, 0.558], ["Ga", 0.0005, 0.3325, 0.5559], ["N", 0.0, 0.5, 0.5423], ["N", 0.1667, 0.8333, 0.5423], ["N", 0.0, 0.0, 0.5423], ["N", 0.1667, 0.3333, 0.5423], ["N", 0.3333, 0.6667, 0.5423], ["N", 0.3333, 0.1667, 0.5423], ["N", 0.5, 0.5, 0.5423], ["N", 0.6667, 0.8333, 0.5423], ["N", 0.5, 0.0, 0.5423], ["N", 0.6667, 0.3333, 0.5423], ["N", 0.8333, 0.6667, 0.5423], ["N", 0.8333, 0.1667, 0.5423], ["Ga", 0.0, 0.5, 0.4995], ["Ga", 0.1667, 0.8333, 0.4995], ["Ga", 0.0, 0.0, 0.4995], ["Ga", 0.1667, 0.3333, 0.4995], ["Ga", 0.3333, 0.6667, 0.4995], ["Ga", 0.3333, 0.1667, 0.4995], ["Ga", 0.5, 0.5, 0.4995], ["Ga", 0.6667, 0.8333, 0.4995], ["Ga", 0.5, 0.0, 0.4995], ["Ga", 0.6667, 0.3333, 0.4995], ["Ga", 0.8333, 0.6667, 0.4995], ["Ga", 0.8333, 0.1667, 0.4995], ["N", 0.1667, 0.6667, 0.4856], ["N", 0.3333, 1.0, 0.4856], ["N", 0.1667, 0.1667, 0.4856], ["N", 0.3333, 0.5, 0.4856], ["N", 0.5, 0.8333, 0.4856], ["N", 0.5, 0.3333, 0.4856], ["N", 0.6667, 0.6667, 0.4856], ["N", 0.8333, 1.0, 0.4856], ["N", 0.6667, 0.1667, 0.4856], ["N", 0.8333, 0.5, 0.4856], ["N", 0.0, 0.8333, 0.4856], ["N", 1.0, 0.3333, 0.4856], ["Ga", 0.1667, 0.6667, 0.4428], ["Ga", 0.3333, 1.0, 0.4428], ["Ga", 0.1667, 0.1667, 0.4428], ["Ga", 0.3333, 0.5, 0.4428], ["Ga", 0.5, 0.8333, 0.4428], ["Ga", 0.5, 0.3333, 0.4428], ["Ga", 0.6667, 0.6667, 0.4428], ["Ga", 0.8333, 1.0, 0.4428], ["Ga", 0.6667, 0.1667, 0.4428], ["Ga", 0.8333, 0.5, 0.4428], ["Ga", 0.0, 0.8333, 0.4428], ["Ga", 1.0, 0.3333, 0.4428], ["N", 0.0, 0.5, 0.4288], ["N", 0.1667, 0.8333, 0.4288], ["N", 0.0, 0.0, 0.4288], ["N", 0.1667, 0.3333, 0.4288], ["N", 0.3333, 0.6667, 0.4288], ["N", 0.3333, 0.1667, 0.4288], ["N", 0.5, 0.5, 0.4288], ["N", 0.6667, 0.8333, 0.4288], ["N", 0.5, 0.0, 0.4288], ["N", 0.6667, 0.3333, 0.4288], ["N", 0.8333, 0.6667, 0.4288], ["N", 0.8333, 0.1667, 0.4288], ["Ga", 0.0, 0.5, 0.386], ["Ga", 0.1667, 0.8333, 0.386], ["Ga", 0.0, 0.0, 0.386], ["Ga", 0.1667, 0.3333, 0.386], ["Ga", 0.3333, 0.6667, 0.386], ["Ga", 0.3333, 0.1667, 0.386], ["Ga", 0.5, 0.5, 0.386], ["Ga", 0.6667, 0.8333, 0.386], ["Ga", 0.5, 0.0, 0.386], ["Ga", 0.6667, 0.3333, 0.386], ["Ga", 0.8333, 0.6667, 0.386], ["Ga", 0.8333, 0.1667, 0.386], ["N", 0.1667, 0.6667, 0.3721], ["N", 0.3333, 1.0, 0.3721], ["N", 0.1667, 0.1667, 0.3721], ["N", 0.3333, 0.5, 0.3721], ["N", 0.5, 0.8333, 0.3721], ["N", 0.5, 0.3333, 0.3721], ["N", 0.6667, 0.6667, 0.3721], ["N", 0.8333, 1.0, 0.3721], ["N", 0.6667, 0.1667, 0.3721], ["N", 0.8333, 0.5, 0.3721], ["N", 0.0, 0.8333, 0.3721], ["N", 1.0, 0.3333, 0.3721], ["H", 0.3333, 1.0, 0.3498], ["H", 0.1667, 0.1667, 0.3498], ["H", 0.3333, 0.5, 0.3498], ["H", 0.5, 0.8333, 0.3498], ["H", 0.6667, 0.6667, 0.3498], ["H", 0.6667, 0.1667, 0.3498], ["H", 0.8333, 0.5, 0.3498], ["H", 0.0, 0.8333, 0.3498], ["H", 1.0, 0.3333, 0.3498], ["Ga", 0.0005, 0.496, 0.0004], ["Ga", 0.1594, 0.8252, 0.0011], ["Ga", 0.9938, 0.9935, 0.0019], ["Ga", 0.1674, 0.3311, 0.0023], ["Ga", 0.3355, 0.6634, 0.0002], ["Ga", 0.3284, 0.1613, 0.0004], ["Ga", 0.4996, 0.4886, 0.9978], ["Ga", 0.6571, 0.8263, 0.0009], ["Ga", 0.5002, 0.0092, 0.0001], ["Ga", 0.6507, 0.3205, 0.9972], ["Ga", 0.8267, 0.656, 0.9992], ["Ga", 0.8325, 0.1607, 0.0008], ["N", 0.1667, 0.6623, 0.0139], ["N", 0.3242, 0.9931, 0.0138], ["N", 0.1612, 0.1605, 0.0145], ["N", 0.3335, 0.498, 0.0147], ["N", 0.4955, 0.8369, 0.0137], ["N", 0.4905, 0.3232, 0.0152], ["N", 0.6612, 0.6601, 0.0129], ["N", 0.8264, 0.9925, 0.0146], ["N", 0.6729, 0.1685, 0.0147], ["N", 0.8324, 0.4923, 0.013], ["N", 0.993, 0.8251, 0.0142], ["N", 0.9989, 0.3288, 0.0138], ["Ga", 0.1669, 0.6659, 0.0567], ["Ga", 0.3324, 0.9995, 0.0567], ["Ga", 0.1667, 0.1659, 0.0571], ["Ga", 0.3343, 0.5003, 0.0568], ["Ga", 0.4993, 0.8343, 0.0566], ["Ga", 0.4994, 0.3326, 0.0568], ["Ga", 0.6658, 0.6651, 0.0561], ["Ga", 0.8322, 0.9991, 0.057], ["Ga", 0.6678, 0.1681, 0.0568], ["Ga", 0.8328, 0.4984, 0.0558], ["Ga", 0.9989, 0.8316, 0.0568], ["Ga", 0.9997, 0.3329, 0.0568], ["N", 0.0, 0.5, 0.0707], ["N", 0.1667, 0.8333, 0.0707], ["N", 0.0, 0.0, 0.0707], ["N", 0.1667, 0.3333, 0.0707], ["N", 0.3333, 0.6667, 0.0707], ["N", 0.3333, 0.1667, 0.0707], ["N", 0.5, 0.5, 0.0707], ["N", 0.6667, 0.8333, 0.0707], ["N", 0.5, 0.0, 0.0707], ["N", 0.6667, 0.3333, 0.0707], ["N", 0.8333, 0.6667, 0.0707], ["N", 0.8333, 0.1667, 0.0707], ["Ga", 0.0, 0.5, 0.1135], ["Ga", 0.1667, 0.8333, 0.1135], ["Ga", 0.0, 0.0, 0.1135], ["Ga", 0.1667, 0.3333, 0.1135], ["Ga", 0.3333, 0.6667, 0.1135], ["Ga", 0.3333, 0.1667, 0.1135], ["Ga", 0.5, 0.5, 0.1135], ["Ga", 0.6667, 0.8333, 0.1135], ["Ga", 0.5, 0.0, 0.1135], ["Ga", 0.6667, 0.3333, 0.1135], ["Ga", 0.8333, 0.6667, 0.1135], ["Ga", 0.8333, 0.1667, 0.1135], ["N", 0.1667, 0.6667, 0.1275], ["N", 0.3333, 1.0, 0.1275], ["N", 0.1667, 0.1667, 0.1275], ["N", 0.3333, 0.5, 0.1275], ["N", 0.5, 0.8333, 0.1275], ["N", 0.5, 0.3333, 0.1275], ["N", 0.6667, 0.6667, 0.1275], ["N", 0.8333, 1.0, 0.1275], ["N", 0.6667, 0.1667, 0.1275], ["N", 0.8333, 0.5, 0.1275], ["N", 0.0, 0.8333, 0.1275], ["N", 1.0, 0.3333, 0.1275], ["Ga", 0.1667, 0.6667, 0.1702], ["Ga", 0.3333, 1.0, 0.1702], ["Ga", 0.1667, 0.1667, 0.1702], ["Ga", 0.3333, 0.5, 0.1702], ["Ga", 0.5, 0.8333, 0.1702], ["Ga", 0.5, 0.3333, 0.1702], ["Ga", 0.6667, 0.6667, 0.1702], ["Ga", 0.8333, 1.0, 0.1702], ["Ga", 0.6667, 0.1667, 0.1702], ["Ga", 0.8333, 0.5, 0.1702], ["Ga", 0.0, 0.8333, 0.1702], ["Ga", 1.0, 0.3333, 0.1702], ["N", 0.0, 0.5, 0.1842], ["N", 0.1667, 0.8333, 0.1842], ["N", 0.0, 0.0, 0.1842], ["N", 0.1667, 0.3333, 0.1842], ["N", 0.3333, 0.6667, 0.1842], ["N", 0.3333, 0.1667, 0.1842], ["N", 0.5, 0.5, 0.1842], ["N", 0.6667, 0.8333, 0.1842], ["N", 0.5, 0.0, 0.1842], ["N", 0.6667, 0.3333, 0.1842], ["N", 0.8333, 0.6667, 0.1842], ["N", 0.8333, 0.1667, 0.1842], ["Ga", 0.0, 0.5, 0.227], ["Ga", 0.1667, 0.8333, 0.227], ["Ga", 0.0, 0.0, 0.227], ["Ga", 0.1667, 0.3333, 0.227], ["Ga", 0.3333, 0.6667, 0.227], ["Ga", 0.3333, 0.1667, 0.227], ["Ga", 0.5, 0.5, 0.227], ["Ga", 0.6667, 0.8333, 0.227], ["Ga", 0.5, 0.0, 0.227], ["Ga", 0.6667, 0.3333, 0.227], ["Ga", 0.8333, 0.6667, 0.227], ["Ga", 0.8333, 0.1667, 0.227], ["N", 0.1667, 0.6667, 0.241], ["N", 0.3333, 1.0, 0.241], ["N", 0.1667, 0.1667, 0.241], ["N", 0.3333, 0.5, 0.241], ["N", 0.5, 0.8333, 0.241], ["N", 0.5, 0.3333, 0.241], ["N", 0.6667, 0.6667, 0.241], ["N", 0.8333, 1.0, 0.241], ["N", 0.6667, 0.1667, 0.241], ["N", 0.8333, 0.5, 0.241], ["N", 0.0, 0.8333, 0.241], ["N", 1.0, 0.3333, 0.241], ["H", 0.3333, 1.0, 0.2633], ["H", 0.1667, 0.1667, 0.2633], ["H", 0.3333, 0.5, 0.2633], ["H", 0.5, 0.8333, 0.2633], ["H", 0.6667, 0.6667, 0.2633], ["H", 0.6667, 0.1667, 0.2633], ["H", 0.8333, 0.5, 0.2633], ["H", 0.0, 0.8333, 0.2633], ["H", 1.0, 0.3333, 0.2633], ["O", 0.3762, 0.9348, 0.8081], ["O", 0.862, 0.154, 0.9599], ["O", 0.7119, 0.3234, 0.6851], ["O", 0.5779, 0.7758, 0.7072], ["Si", 0.9066, 0.452, 0.8128], ["O", 0.4107, 0.8739, 0.8642], ["Si", 0.2778, 0.7693, 0.6696], ["Si", 0.8912, 0.9241, 0.7843], ["O", 0.9093, 0.862, 0.8663], ["O", 0.7329, 0.1997, 0.9113], ["O", 0.5142, 0.885, 0.9165], ["O", 0.9995, 0.1691, 0.7041], ["O", 0.2002, 0.6229, 0.8504], ["O", 0.2853, 0.4422, 0.8324], ["Si", 0.8581, 0.1997, 0.8918], ["O", 0.0255, 0.4106, 0.8159], ["Si", 0.3319, 0.3697, 0.6723], ["Si", 0.7021, 0.2485, 0.8483], ["O", 0.8932, 0.1804, 0.6525], ["O", 0.3081, 0.2282, 0.6868], ["O", 0.0857, 0.9345, 0.9088], ["O", 0.0144, 0.7445, 0.7241], ["O", 0.3047, 0.2241, 0.8151], ["Ga", 0.4747, 0.4623, 0.8937], ["Si", 0.3071, 0.329, 0.9461], ["O", 0.753, 0.3188, 0.8171], ["O", 0.9841, 0.5274, 0.6795], ["Si", 0.7222, 0.5343, 0.9403], ["Ga", 0.5158, 0.3921, 0.7625], ["Si", 0.811, 0.8975, 0.8859], ["O", 0.065, 0.2047, 0.8218], ["O", 0.0468, 0.9862, 0.7999], ["O", 0.2046, 0.842, 0.6524], ["Si", 0.0119, 0.1661, 0.6691], ["O", 0.4831, 0.4179, 0.8559], ["O", 0.6458, 0.4467, 0.9698], ["Si", 0.5952, 0.8889, 0.6815], ["O", 0.4253, 0.4728, 0.9608], ["O", 0.8595, 0.7906, 0.765], ["Ga", 0.0264, 0.5771, 0.7166], ["Si", 0.2621, 0.806, 0.7887], ["O", 0.0406, 0.4942, 0.9595], ["O", 0.6113, 0.9639, 0.8226], ["O", 0.4079, 0.5059, 0.6929], ["O", 0.8476, 0.6784, 0.9568], ["O", 0.2961, 0.6822, 0.7823], ["O", 0.5225, 0.1308, 0.9695], ["O", 0.1579, 0.3103, 0.9601], ["Ga", 0.0024, 0.844, 0.9415], ["O", 0.718, 0.3631, 0.872], ["O", 0.6291, 0.5596, 0.9173], ["O", 0.7724, 0.8646, 0.81], ["O", 0.6824, 0.8634, 0.8655], ["Si", 0.4803, 0.9729, 0.8354], ["O", 0.7897, 0.8314, 0.9179], ["Ga", 0.8134, 0.9714, 0.9441], ["O", 0.8126, 0.1969, 0.8584], ["Si", 0.7916, 0.3817, 0.7547], ["Si", 0.5995, 0.1563, 0.6826], ["O", 0.9701, 0.9711, 0.9619], ["O", 0.7887, 0.5699, 0.6536], ["O", 0.5432, 0.285, 0.9159], ["Si", 0.3803, 0.8746, 0.8998], ["O", 0.4773, 0.1349, 0.7054], ["O", 0.5398, 0.1307, 0.8465], ["O", 0.2325, 0.7682, 0.7044], ["Si", 0.0719, 0.9148, 0.874], ["O", 0.1148, 0.8026, 0.864], ["O", 0.215, 0.0092, 0.7172], ["O", 0.374, 0.264, 0.7411], ["O", 0.3968, 0.5859, 0.7447], ["O", 0.2615, 0.6312, 0.6533], ["O", 0.8051, 0.4628, 0.925], ["O", 0.1286, 0.5267, 0.7381], ["O", 0.1339, 0.8005, 0.9602], ["O", 0.3145, 0.1897, 0.9591], ["O", 0.1239, 0.7432, 0.8083], ["O", 0.3563, 1.0, 0.9093], ["Si", 0.405, 0.3887, 0.8252], ["O", 0.8404, 0.3751, 0.637], ["Ga", 0.8214, 0.6622, 0.7387], ["O", 0.2443, 0.8647, 0.7579], ["O", 0.5451, 0.1276, 0.6488], ["Ga", 0.4889, 0.7225, 0.9316], ["Ga", 0.4273, 0.1311, 0.9367], ["O", 0.3132, 0.3283, 0.9118], ["Si", 0.8292, 0.455, 0.6661], ["O", 0.8993, 0.4927, 0.7794], ["Ga", 0.1783, 0.6697, 0.9436], ["Si", 0.1421, 0.1112, 0.8227], ["Si", 0.3514, 0.1642, 0.714], ["Ga", 0.0084, 0.3237, 0.9434], ["O", 0.4465, 0.8677, 0.6704], ["O", 0.8845, 0.0426, 0.7646], ["O", 0.633, 0.3235, 0.7628], ["Si", 0.2514, 0.551, 0.7602], ["O", 0.9379, 0.5622, 0.8388], ["O", 0.1699, 0.3195, 0.6583], ["O", 0.6197, 0.574, 0.7325], ["O", 0.8693, 0.0607, 0.899], ["O", 0.1543, 0.0561, 0.8548], ["O", 0.0279, 0.0401, 0.6552], ["Si", 0.1402, 0.3667, 0.8121], ["Ga", 0.9002, 0.1567, 0.7359], ["Si", 0.504, 0.6139, 0.7186], ["O", 0.1967, 0.4054, 0.7786], ["O", 0.5019, 0.6935, 0.8301], ["Si", 0.6447, 0.8406, 0.8307], ["O", 0.4281, 0.3934, 0.6446], ["O", 0.5019, 0.4616, 0.797], ["Si", 0.1812, 0.8569, 0.726], ["O", 0.2417, 0.7241, 0.9074], ["O", 0.8365, 0.2719, 0.744], ["O", 0.0022, 0.3281, 0.9042], ["O", 0.6622, 0.0525, 0.6935], ["O", 0.4303, 0.6107, 0.8948], ["Ga", 0.3633, 0.6292, 0.8574], ["O", 0.8319, 0.503, 0.7292], ["Si", 0.1014, 0.684, 0.8418], ["O", 0.6414, 0.8335, 0.9607], ["O", 0.6767, 0.867, 0.655], ["O", 0.3384, 0.6752, 0.9595], ["Si", 0.6975, 0.325, 0.9062]]}, "structure_after_r2scan": {"lattice_angstrom": [[9.567, 5.524, 0.0], [-9.567, 5.524, 0.0], [0.0, 0.0, 45.769]], "sites_fractional": [["Ga", 0.9853, 0.4911, 0.6093], ["Ga", 0.1622, 0.8328, 0.6125], ["Ga", 0.0015, 0.002, 0.6155], ["Ga", 0.1684, 0.3354, 0.6133], ["Ga", 0.3232, 0.6647, 0.6142], ["Ga", 0.3459, 0.1811, 0.6119], ["Ga", 0.4973, 0.4899, 0.6122], ["Ga", 0.6636, 0.8395, 0.6144], ["Ga", 0.4995, 0.0107, 0.6161], ["Ga", 0.6778, 0.3264, 0.6114], ["Ga", 0.8263, 0.6565, 0.6148], ["Ga", 0.8407, 0.1677, 0.6139], ["N", 0.1572, 0.6626, 0.5985], ["N", 0.3322, 0.0047, 0.6002], ["N", 0.1719, 0.1702, 0.6], ["N", 0.3338, 0.5025, 0.6001], ["N", 0.4924, 0.8353, 0.6009], ["N", 0.5138, 0.3346, 0.597], ["N", 0.6616, 0.6668, 0.6021], ["N", 0.8356, 0.998, 0.5993], ["N", 0.6728, 0.1586, 0.5981], ["N", 0.829, 0.5045, 0.5947], ["N", 0.9932, 0.8315, 0.6013], ["N", 0.0057, 0.334, 0.5981], ["Ga", 0.1655, 0.6661, 0.5562], ["Ga", 0.3342, 0.0008, 0.5569], ["Ga", 0.1668, 0.1666, 0.5568], ["Ga", 0.3328, 0.5007, 0.5568], ["Ga", 0.4991, 0.8342, 0.5577], ["Ga", 0.5024, 0.3335, 0.5553], ["Ga", 0.6668, 0.6672, 0.5576], ["Ga", 0.8338, 0.9999, 0.5571], ["Ga", 0.6675, 0.1649, 0.5562], ["Ga", 0.8325, 0.501, 0.5543], ["Ga", 0.9981, 0.8327, 0.5576], ["Ga", 0.0005, 0.3327, 0.5559], ["N", 0.0, 0.5, 0.5423], ["N", 0.1667, 0.8333, 0.5423], ["N", 0.0, 0.0, 0.5423], ["N", 0.1667, 0.3333, 0.5423], ["N", 0.3333, 0.6667, 0.5423], ["N", 0.3333, 0.1667, 0.5423], ["N", 0.5, 0.5, 0.5423], ["N", 0.6667, 0.8333, 0.5423], ["N", 0.5, 0.0, 0.5423], ["N", 0.6667, 0.3333, 0.5423], ["N", 0.8333, 0.6667, 0.5423], ["N", 0.8333, 0.1667, 0.5423], ["Ga", 0.0, 0.5, 0.4995], ["Ga", 0.1667, 0.8333, 0.4995], ["Ga", 0.0, 0.0, 0.4995], ["Ga", 0.1667, 0.3333, 0.4995], ["Ga", 0.3333, 0.6667, 0.4995], ["Ga", 0.3333, 0.1667, 0.4995], ["Ga", 0.5, 0.5, 0.4995], ["Ga", 0.6667, 0.8333, 0.4995], ["Ga", 0.5, 0.0, 0.4995], ["Ga", 0.6667, 0.3333, 0.4995], ["Ga", 0.8333, 0.6667, 0.4995], ["Ga", 0.8333, 0.1667, 0.4995], ["N", 0.1667, 0.6667, 0.4856], ["N", 0.3333, 1.0, 0.4856], ["N", 0.1667, 0.1667, 0.4856], ["N", 0.3333, 0.5, 0.4856], ["N", 0.5, 0.8333, 0.4856], ["N", 0.5, 0.3333, 0.4856], ["N", 0.6667, 0.6667, 0.4856], ["N", 0.8333, 1.0, 0.4856], ["N", 0.6667, 0.1667, 0.4856], ["N", 0.8333, 0.5, 0.4856], ["N", 0.0, 0.8333, 0.4856], ["N", 1.0, 0.3333, 0.4856], ["Ga", 0.1667, 0.6667, 0.4428], ["Ga", 0.3333, 1.0, 0.4428], ["Ga", 0.1667, 0.1667, 0.4428], ["Ga", 0.3333, 0.5, 0.4428], ["Ga", 0.5, 0.8333, 0.4428], ["Ga", 0.5, 0.3333, 0.4428], ["Ga", 0.6667, 0.6667, 0.4428], ["Ga", 0.8333, 1.0, 0.4428], ["Ga", 0.6667, 0.1667, 0.4428], ["Ga", 0.8333, 0.5, 0.4428], ["Ga", 0.0, 0.8333, 0.4428], ["Ga", 1.0, 0.3333, 0.4428], ["N", 0.0, 0.5, 0.4288], ["N", 0.1667, 0.8333, 0.4288], ["N", 0.0, 0.0, 0.4288], ["N", 0.1667, 0.3333, 0.4288], ["N", 0.3333, 0.6667, 0.4288], ["N", 0.3333, 0.1667, 0.4288], ["N", 0.5, 0.5, 0.4288], ["N", 0.6667, 0.8333, 0.4288], ["N", 0.5, 0.0, 0.4288], ["N", 0.6667, 0.3333, 0.4288], ["N", 0.8333, 0.6667, 0.4288], ["N", 0.8333, 0.1667, 0.4288], ["Ga", 0.0, 0.5, 0.386], ["Ga", 0.1667, 0.8333, 0.386], ["Ga", 0.0, 0.0, 0.386], ["Ga", 0.1667, 0.3333, 0.386], ["Ga", 0.3333, 0.6667, 0.386], ["Ga", 0.3333, 0.1667, 0.386], ["Ga", 0.5, 0.5, 0.386], ["Ga", 0.6667, 0.8333, 0.386], ["Ga", 0.5, 0.0, 0.386], ["Ga", 0.6667, 0.3333, 0.386], ["Ga", 0.8333, 0.6667, 0.386], ["Ga", 0.8333, 0.1667, 0.386], ["N", 0.1667, 0.6667, 0.3721], ["N", 0.3333, 1.0, 0.3721], ["N", 0.1667, 0.1667, 0.3721], ["N", 0.3333, 0.5, 0.3721], ["N", 0.5, 0.8333, 0.3721], ["N", 0.5, 0.3333, 0.3721], ["N", 0.6667, 0.6667, 0.3721], ["N", 0.8333, 1.0, 0.3721], ["N", 0.6667, 0.1667, 0.3721], ["N", 0.8333, 0.5, 0.3721], ["N", 0.0, 0.8333, 0.3721], ["N", 1.0, 0.3333, 0.3721], ["H", 0.3333, 1.0, 0.3498], ["H", 0.1667, 0.1667, 0.3498], ["H", 0.3333, 0.5, 0.3498], ["H", 0.5, 0.8333, 0.3498], ["H", 0.6667, 0.6667, 0.3498], ["H", 0.6667, 0.1667, 0.3498], ["H", 0.8333, 0.5, 0.3498], ["H", 0.0, 0.8333, 0.3498], ["H", 1.0, 0.3333, 0.3498], ["Ga", 0.0037, 0.5019, 0.0002], ["Ga", 0.1611, 0.8297, 0.0002], ["Ga", 0.999, 0.999, 0.0016], ["Ga", 0.1695, 0.335, 0.0032], ["Ga", 0.339, 0.6685, 0.9996], ["Ga", 0.3316, 0.1648, 1.0], ["Ga", 0.4972, 0.4915, 0.9995], ["Ga", 0.6622, 0.8315, 0.0005], ["Ga", 0.5047, 0.0171, 0.9993], ["Ga", 0.6545, 0.3283, 0.996], ["Ga", 0.8299, 0.6624, 0.9991], ["Ga", 0.8345, 0.1656, 0.0014], ["N", 0.1702, 0.6678, 0.0135], ["N", 0.3276, 0.9969, 0.0133], ["N", 0.1659, 0.1652, 0.0147], ["N", 0.3343, 0.5033, 0.0153], ["N", 0.5, 0.8425, 0.0129], ["N", 0.4946, 0.3271, 0.0149], ["N", 0.6625, 0.6632, 0.013], ["N", 0.831, 0.9971, 0.0145], ["N", 0.6748, 0.1741, 0.0147], ["N", 0.8348, 0.4977, 0.0125], ["N", 0.9961, 0.8302, 0.0142], ["N", 0.0014, 0.3344, 0.0141], ["Ga", 0.1675, 0.6668, 0.0564], ["Ga", 0.3326, 0.9997, 0.0564], ["Ga", 0.1672, 0.1662, 0.0572], ["Ga", 0.3342, 0.5012, 0.0572], ["Ga", 0.4998, 0.8351, 0.0561], ["Ga", 0.4999, 0.3327, 0.0567], ["Ga", 0.666, 0.6657, 0.0562], ["Ga", 0.8328, 0.9995, 0.057], ["Ga", 0.6678, 0.1686, 0.0567], ["Ga", 0.8329, 0.4989, 0.0556], ["Ga", 0.9992, 0.8323, 0.0567], ["Ga", 0.9998, 0.3337, 0.057], ["N", 0.0, 0.5, 0.0707], ["N", 0.1667, 0.8333, 0.0707], ["N", 0.0, 0.0, 0.0707], ["N", 0.1667, 0.3333, 0.0707], ["N", 0.3333, 0.6667, 0.0707], ["N", 0.3333, 0.1667, 0.0707], ["N", 0.5, 0.5, 0.0707], ["N", 0.6667, 0.8333, 0.0707], ["N", 0.5, 0.0, 0.0707], ["N", 0.6667, 0.3333, 0.0707], ["N", 0.8333, 0.6667, 0.0707], ["N", 0.8333, 0.1667, 0.0707], ["Ga", 0.0, 0.5, 0.1135], ["Ga", 0.1667, 0.8333, 0.1135], ["Ga", 0.0, 0.0, 0.1135], ["Ga", 0.1667, 0.3333, 0.1135], ["Ga", 0.3333, 0.6667, 0.1135], ["Ga", 0.3333, 0.1667, 0.1135], ["Ga", 0.5, 0.5, 0.1135], ["Ga", 0.6667, 0.8333, 0.1135], ["Ga", 0.5, 0.0, 0.1135], ["Ga", 0.6667, 0.3333, 0.1135], ["Ga", 0.8333, 0.6667, 0.1135], ["Ga", 0.8333, 0.1667, 0.1135], ["N", 0.1667, 0.6667, 0.1275], ["N", 0.3333, 1.0, 0.1275], ["N", 0.1667, 0.1667, 0.1275], ["N", 0.3333, 0.5, 0.1275], ["N", 0.5, 0.8333, 0.1275], ["N", 0.5, 0.3333, 0.1275], ["N", 0.6667, 0.6667, 0.1275], ["N", 0.8333, 1.0, 0.1275], ["N", 0.6667, 0.1667, 0.1275], ["N", 0.8333, 0.5, 0.1275], ["N", 0.0, 0.8333, 0.1275], ["N", 1.0, 0.3333, 0.1275], ["Ga", 0.1667, 0.6667, 0.1702], ["Ga", 0.3333, 1.0, 0.1702], ["Ga", 0.1667, 0.1667, 0.1702], ["Ga", 0.3333, 0.5, 0.1702], ["Ga", 0.5, 0.8333, 0.1702], ["Ga", 0.5, 0.3333, 0.1702], ["Ga", 0.6667, 0.6667, 0.1702], ["Ga", 0.8333, 1.0, 0.1702], ["Ga", 0.6667, 0.1667, 0.1702], ["Ga", 0.8333, 0.5, 0.1702], ["Ga", 0.0, 0.8333, 0.1702], ["Ga", 1.0, 0.3333, 0.1702], ["N", 0.0, 0.5, 0.1842], ["N", 0.1667, 0.8333, 0.1842], ["N", 0.0, 0.0, 0.1842], ["N", 0.1667, 0.3333, 0.1842], ["N", 0.3333, 0.6667, 0.1842], ["N", 0.3333, 0.1667, 0.1842], ["N", 0.5, 0.5, 0.1842], ["N", 0.6667, 0.8333, 0.1842], ["N", 0.5, 0.0, 0.1842], ["N", 0.6667, 0.3333, 0.1842], ["N", 0.8333, 0.6667, 0.1842], ["N", 0.8333, 0.1667, 0.1842], ["Ga", 0.0, 0.5, 0.227], ["Ga", 0.1667, 0.8333, 0.227], ["Ga", 0.0, 0.0, 0.227], ["Ga", 0.1667, 0.3333, 0.227], ["Ga", 0.3333, 0.6667, 0.227], ["Ga", 0.3333, 0.1667, 0.227], ["Ga", 0.5, 0.5, 0.227], ["Ga", 0.6667, 0.8333, 0.227], ["Ga", 0.5, 0.0, 0.227], ["Ga", 0.6667, 0.3333, 0.227], ["Ga", 0.8333, 0.6667, 0.227], ["Ga", 0.8333, 0.1667, 0.227], ["N", 0.1667, 0.6667, 0.241], ["N", 0.3333, 1.0, 0.241], ["N", 0.1667, 0.1667, 0.241], ["N", 0.3333, 0.5, 0.241], ["N", 0.5, 0.8333, 0.241], ["N", 0.5, 0.3333, 0.241], ["N", 0.6667, 0.6667, 0.241], ["N", 0.8333, 1.0, 0.241], ["N", 0.6667, 0.1667, 0.241], ["N", 0.8333, 0.5, 0.241], ["N", 0.0, 0.8333, 0.241], ["N", 1.0, 0.3333, 0.241], ["H", 0.3333, 1.0, 0.2633], ["H", 0.1667, 0.1667, 0.2633], ["H", 0.3333, 0.5, 0.2633], ["H", 0.5, 0.8333, 0.2633], ["H", 0.6667, 0.6667, 0.2633], ["H", 0.6667, 0.1667, 0.2633], ["H", 0.8333, 0.5, 0.2633], ["H", 0.0, 0.8333, 0.2633], ["H", 1.0, 0.3333, 0.2633], ["O", 0.3904, 0.9197, 0.8063], ["O", 0.8619, 0.162, 0.9607], ["O", 0.7011, 0.3416, 0.6849], ["O", 0.5363, 0.7937, 0.7032], ["Si", 0.913, 0.4376, 0.8123], ["O", 0.4241, 0.871, 0.8638], ["Si", 0.2708, 0.7779, 0.6674], ["Si", 0.9084, 0.9331, 0.7838], ["O", 0.9672, 0.965, 0.8668], ["O", 0.7381, 0.2488, 0.9149], ["O", 0.5288, 0.877, 0.9159], ["O", 0.9949, 0.1665, 0.7039], ["O", 0.2031, 0.6363, 0.8487], ["O", 0.3005, 0.4541, 0.8298], ["Si", 0.8424, 0.2099, 0.8968], ["O", 0.0349, 0.401, 0.8165], ["Si", 0.3261, 0.3735, 0.6722], ["Si", 0.695, 0.2427, 0.8481], ["O", 0.8898, 0.179, 0.6522], ["O", 0.296, 0.2527, 0.6949], ["O", 0.1251, 0.9505, 0.9076], ["O", 0.0163, 0.7376, 0.7241], ["O", 0.3353, 0.2404, 0.8111], ["Ga", 0.4571, 0.4636, 0.8951], ["Si", 0.2987, 0.3219, 0.9473], ["O", 0.7619, 0.3011, 0.817], ["O", 0.9769, 0.5299, 0.6814], ["Si", 0.7161, 0.5663, 0.9405], ["Ga", 0.4773, 0.314, 0.7762], ["Si", 0.8337, 0.9248, 0.8865], ["O", 0.0956, 0.2094, 0.8219], ["O", 0.068, 0.9925, 0.798], ["O", 0.1764, 0.8314, 0.6519], ["Si", 0.009, 0.1663, 0.6688], ["O", 0.4859, 0.4232, 0.8582], ["O", 0.6553, 0.4562, 0.9674], ["Si", 0.5786, 0.9073, 0.677], ["O", 0.4169, 0.4591, 0.9632], ["O", 0.8719, 0.8017, 0.7636], ["Ga", 0.0067, 0.5617, 0.7193], ["Si", 0.264, 0.8015, 0.7867], ["O", 0.044, 0.5031, 0.9589], ["O", 0.6334, 0.9729, 0.8252], ["O", 0.4184, 0.5275, 0.6859], ["O", 0.8488, 0.6991, 0.9576], ["O", 0.2894, 0.6727, 0.7795], ["O", 0.5305, 0.1441, 0.9686], ["O", 0.1532, 0.3071, 0.9616], ["Ga", 0.0098, 0.8601, 0.9383], ["O", 0.7039, 0.3655, 0.8684], ["O", 0.601, 0.5967, 0.9235], ["O", 0.7927, 0.8734, 0.8104], ["O", 0.7019, 0.849, 0.8658], ["Si", 0.4904, 0.9686, 0.8342], ["O", 0.8408, 0.8512, 0.9163], ["Ga", 0.8239, 0.9808, 0.9449], ["O", 0.7959, 0.1913, 0.8633], ["Si", 0.7813, 0.3736, 0.7555], ["Si", 0.5866, 0.1779, 0.6801], ["O", 0.9864, 0.9891, 0.9612], ["O", 0.7921, 0.581, 0.6526], ["O", 0.5373, 0.3162, 0.9144], ["Si", 0.4016, 0.8829, 0.9], ["O", 0.4636, 0.1482, 0.7032], ["O", 0.5336, 0.1253, 0.844], ["O", 0.2499, 0.7863, 0.7027], ["Si", 0.1005, 0.9412, 0.8728], ["O", 0.0798, 0.7934, 0.8618], ["O", 0.202, 0.0035, 0.7155], ["O", 0.3531, 0.2263, 0.7482], ["O", 0.399, 0.5828, 0.7401], ["O", 0.2635, 0.6403, 0.6531], ["O", 0.7909, 0.5179, 0.916], ["O", 0.1287, 0.5193, 0.7351], ["O", 0.135, 0.8052, 0.9594], ["O", 0.3116, 0.1836, 0.9582], ["O", 0.1282, 0.7522, 0.8069], ["O", 0.4068, 0.0272, 0.9068], ["Si", 0.4247, 0.4096, 0.8263], ["O", 0.8404, 0.3792, 0.6382], ["Ga", 0.8184, 0.6767, 0.7353], ["O", 0.2499, 0.8682, 0.7565], ["O", 0.5384, 0.1626, 0.6456], ["Ga", 0.5039, 0.7126, 0.9306], ["Ga", 0.4419, 0.1502, 0.9352], ["O", 0.2976, 0.3294, 0.9129], ["Si", 0.8275, 0.4652, 0.6659], ["O", 0.902, 0.4759, 0.7791], ["Ga", 0.1893, 0.681, 0.9432], ["Si", 0.171, 0.1156, 0.8201], ["Si", 0.3347, 0.1614, 0.7163], ["Ga", 0.0115, 0.3301, 0.9451], ["O", 0.4383, 0.8946, 0.6603], ["O", 0.9044, 0.0596, 0.7662], ["O", 0.6241, 0.2952, 0.7662], ["Si", 0.2551, 0.5469, 0.7565], ["O", 0.9393, 0.5535, 0.8365], ["O", 0.1648, 0.3217, 0.6583], ["O", 0.6517, 0.6405, 0.7197], ["O", 0.8278, 0.0563, 0.9049], ["O", 0.2079, 0.0603, 0.85], ["O", 0.0287, 0.0426, 0.6549], ["Si", 0.1553, 0.3673, 0.8101], ["Ga", 0.9107, 0.1671, 0.7368], ["Si", 0.5073, 0.6375, 0.7125], ["O", 0.203, 0.4029, 0.7761], ["O", 0.5134, 0.7034, 0.8294], ["Si", 0.6631, 0.8447, 0.831], ["O", 0.4077, 0.362, 0.6439], ["O", 0.5299, 0.4687, 0.7989], ["Si", 0.1825, 0.8554, 0.7245], ["O", 0.2508, 0.7463, 0.9074], ["O", 0.8323, 0.2733, 0.7408], ["O", 0.9988, 0.3235, 0.9059], ["O", 0.6436, 0.069, 0.6887], ["O", 0.4136, 0.608, 0.8927], ["Ga", 0.37, 0.651, 0.856], ["O", 0.8147, 0.5023, 0.7323], ["Si", 0.096, 0.6877, 0.8399], ["O", 0.6587, 0.8372, 0.96], ["O", 0.668, 0.879, 0.6534], ["O", 0.3465, 0.677, 0.9585], ["Si", 0.6928, 0.3612, 0.9032]]}, "definitions": "The barrier for holes is the channel's valence edge less the insulator's, and that for electrons is the insulator's conduction edge less the channel's. By our own rule, the glass's valence edge passes over one filled level for every 20 anions, which in oxides usually puts it 0.2 to 0.7 eV under the highest, and with nitrogen can put it further. Its conduction edge passes over up to as many empty levels that are spread over fewer than ten atoms.", "run_times": ["r²SCAN and HSE06 on the channel's crystal (4 atoms): 11 s on 16 vCPUs (Intel Xeon).", "melt, quench and vibrations of the glass with PET-MAD, 6 runs (114 atoms): 1,283 to 2,801 s each on 4 vCPUs (AMD EPYC, Intel Xeon).", "r²SCAN relaxation of the glass in the DFT code, 6 runs (114 atoms): 145 to 784 s each on 16 vCPUs (AMD EPYC, Intel Xeon).", "levels of the glass in the DFT code, once with HSE06 and twice with dielectric-dependent PBE0, 6 runs (114 atoms): 273 to 791 s each on 16 vCPUs (AMD EPYC, Intel Xeon).", "melt and quench of the insulator on the channel with PET-MAD, 10 runs (291 atoms): 973 to 1,853 s each on 16 vCPUs (AMD EPYC, Intel Xeon).", "r²SCAN relaxation of the stack in the DFT code, 10 runs (381 atoms): 405 to 937 s each on 16 vCPUs (AMD EPYC, Intel Xeon)."]}